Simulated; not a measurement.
{"formula": "PdTeICl", "space_group": "P-1", "property": "Bader charges", "method": {"name": "r²SCAN+rVV10, with Bader's analysis of the density", "program": "our DFT code", "known_error": "In our tests on over 100 crystals, our DFT code's and VASP's mean charges of an element differed by 0.01 e in the median, and by about 0.3 e at most, in perchlorates, where our DFT code's match a calculation with all the electrons."}, "notes": ["A Bader charge is not an oxidation state: in a salt it's usually smaller, and in an alloy it also counts how the atoms share the space.", "Our own script averages the atoms' charges, and gives any maximum of the density on a bond between two like atoms of a non-metal or metalloid to those atoms.", "The values leave out spin–orbit coupling."], "caution": "The crystal's structure or ground state is in some doubt; see the notes after the results.", "values": {"mean_charges_e": {"Pd": -0.04, "Te": 0.68, "I": -0.14, "Cl": -0.51}, "mean_basin_volumes_Å3": {"Pd": 18.7, "Te": 25.3, "I": 36.1, "Cl": 29.4}}, "structure": {"cell": {"a": 4.097, "b": 7.017, "c": 8.082, "alpha": 71.49, "beta": 84.06, "gamma": 85.8}, "sites": [["Pd", "2i", 0.2456, 0.252, 0.489], ["Te", "2i", 0.3105, 0.9841, 0.3274], ["I", "2i", 0.1815, 0.4803, 0.7116], ["Cl", "2i", 0.3114, 0.8249, 0.9246]], "relaxed_in": "r²SCAN+rVV10", "starting_structure": "a calculated one, made by putting other elements into a structure from the Materials Project or the Crystallography Open Database and relaxing it with the learned potential PET-OMat"}, "ground_state": {"method": "r²SCAN+rVV10", "program": "our DFT code", "energy_above_hull_meV_per_atom": 15, "magnetic_order": "none"}, "notes_on_the_results": {"notes": ["The remaining notes are on the crystal's structure and ground state.", "In our tests on compounds of Rh, Ir, Pd, Pt or Au with oxygen or a halogen, so narrow a gap in r²SCAN+rVV10 was typically 45 to 65% narrower than HSE06's, which may itself be too wide."]}, "run_times": {"this_property": ["Our DFT code, r²SCAN+rVV10 single point with Bader charges (8 atoms, 192 k-points): 11 s on 16 vCPUs (Intel Xeon)."]}}